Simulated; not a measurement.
{"formula": "Th3P4", "space_group": "I-43d", "property": "refractive index and optical absorption", "method": {"name": "r²SCAN by independent particles, moved to HSE06's gap, without excitons, local fields, phonons or spin–orbit coupling", "program": "dft", "known_error": "In our tests on 54 crystals with direct gaps over 1.2 eV, it missed the refractive index measured below the gap by 3% on average, while Abbe numbers were about a quarter too high, and absorption near the edge was often only half the measured."}, "notes": ["The remaining notes are on the crystal's structure and ground state.", "With spin–orbit coupling a gap in r²SCAN is usually too narrow, so it needn't be nearer the real one than the gap without."], "caution": "Some of these results are doubtful; see the notes after them.", "structure": {"cell": {"a": 8.674}, "sites": [["Th", "12a", 0.375, 0, 0.25], ["P", "16c", 0.078, 0.078, 0.078]], "relaxed_in": "r²SCAN", "starting_structure": "a measured one from the Crystallography Open Database"}, "values": {"refractive_index_at_long_wavelengths": 4.22, "electronic_permittivity": 17.8, "refractive_index_at_589_nm": 3.92, "abbe_number": null, "onset_of_direct_absorption_at_1_per_μm_eV": 0.9, "onset_above_band_gap_eV": 0.22, "onset_of_direct_absorption_at_10_per_μm_eV": 1.32, "direct_absorption_at_589_nm_per_μm": 41, "efficiency_of_an_ideal_solar_cell_0.5_μm_thick_by_direct_absorption_percent": 18.6}, "ground_state": {"method": "r²SCAN", "program": "dft", "energy_above_hull_meV_per_atom": 0, "magnetic_order": "none"}, "notes_on_the_results": {"notes": ["Every transition is moved up by 0.17 eV, which makes the least direct gap 0.79 eV, as in HSE06. The band gap in HSE06 is 0.67 eV, and without phonons nothing is absorbed between the two.", "The transition across r²SCAN's least direct gap, at Γ, is weak: its Kane energy 2|p|²/m is 0.31 eV, as a mean over polarisations. Several states lie at each end, and the Kane energy is summed over those at one end. The first transition at that point whose mean Kane energy is 1 eV or more lies 0.85 eV higher.", "Up to 8 eV, the mean ε₂, smoothed, has peaks of 18 at 2.0 eV, 22 at 3.4 eV and 10 at 6.0 eV.", "Light of 589 nm lies above the direct gap, so the index there is the real part of a complex one, which we haven't tested and which can change fast with the wavelength. The index doesn't rise from 656 nm to 486, where it is 5.01 and 4.28, so it has no Abbe number.", "Sunlight (AM1.5G) offers 61.1 mA/cm² above the band gap of 0.67 eV, of which a film 500 nm thick on a mirror, with no reflection at its front, absorbs 51.2 by direct transitions. With only the radiative loss of a perfect absorber with that gap, a film's efficiency would be 18.6%.", "Spin–orbit coupling, which is left out, narrows the least direct gap by 0.07 eV, and may move the onsets by as much.", "The onsets share the error of HSE06's gap. In our tests on 27 semiconductors to which it gave under 1 eV, HSE06 missed the measured gap by 0.2 eV on average.", "The remaining notes are on the crystal's structure and ground state.", "At its size, the gap in r²SCAN is typically 20 to 40% too narrow, by our tests, and can be under half the real one."]}, "run_times": {"this_property": ["HSE06 single point with band energies (14 atoms, 4×4×4 k-mesh, bands at 1 k-point): 44 s on 16 vCPUs (AMD EPYC).", "r²SCAN single point with independent-particle optics, 2 runs (14 atoms, 5×5×5 k-mesh): 19 s (1 k-point for the optics, 93 empty bands) and 5.0 min (133 empty bands) on 4 vCPUs (AMD EPYC).", "Together these used 33 vCPU-minutes."]}}